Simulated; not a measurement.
{"formula": "InAs", "space_group": "F-43m", "property": "point defect", "of": {"defect": "I on As's site"}, "method": {"name": "DD-RSH-CAM supercell at one k-point, with the atoms relaxed from where r²SCAN+rVV10 left them after a search in PBEsol, and corrected for its size, with r²SCAN+rVV10's changes of energy in a larger supercell of 128 atoms", "program": "VASP 6.6.1, with our DFT code for the band gap and the permittivities, and pydefect 0.10.1 for the correction", "known_error": "This sort of defect wasn't checked systematically, but donors' levels deeper than 0.1 eV were 0.4 eV from measured ones on average, and anion vacancies' 0.2 eV; those tests had no larger supercell and no relaxation in the hybrid. This method failed a later check on impurities in Ge, which was that check's only host with a gap under 1 eV. It missed 3 of 7 measured levels, and we allowed at most a fifth. With each missed one put at a band edge, it was off by 30% of the gap on average, and a guess of mid-gap by 38%. That leaves out 23 more, which it hadn't settled or hadn't been run for."}, "notes": ["Those differ slightly, which adds to the error of any difference between the runs, and can by itself fail a check.", "Charges from +2 to 0 were calculated, in a supercell of 54 atoms whose images lie 12.9 Å apart. There, at one mean-value k-point, away from Γ, VASP relaxed eleven defect structures with PBEsol, and then, with r²SCAN+rVV10, the best at each charge that the defect held. A relaxation stops, often at its first step in the second functional, once it is predicted to gain under 4 meV more in the first or 8 meV in the second, and that gain is counted. One that runs out of steps may have up to 50 meV left. The size correction (after Kumagai and Oba) uses a static permittivity of 14.9, from our DFT code's perturbation theory with r²SCAN. That functional gives this crystal a direct gap of only 0.15 eV, so the permittivity is a rough one, from a coarse k-mesh that avoids the points of high symmetry.", "A shallow level's depth isn't the hybrid's own, since the model takes its mass and permittivity from the study in r²SCAN."], "caution": "Some of these results are doubtful; see the notes after them.", "structure": {"cell": {"a": 6.082}, "sites": [["In", "4a", 0, 0, 0], ["As", "4c", 0.25, 0.25, 0.25]], "relaxed_in": "r²SCAN+rVV10", "starting_structure": "a measured one from the Crystallography Open Database"}, "values": {"host_band_gap_eV": 0.47, "stable_charges": [2, 1, 0], "further_charges_may_be_stable": true, "transition_levels": [{"charges": "+2/+1", "above_valence_band_eV": 0.46, "below_conduction_band_eV": 0.01, "kind": "shallow donor"}, {"charges": "+1/0", "above_valence_band_eV": 0.47, "below_conduction_band_eV": 0.0, "kind": "shallow donor"}]}, "ground_state": {"method": "r²SCAN+rVV10", "program": "our DFT code", "energy_above_hull_meV_per_atom": 0, "magnetic_order": "none"}, "notes_on_the_results": {"notes": ["VASP then relaxed the perfect cell and three of the defect's structures in DD-RSH-CAM, on the same lattice but without dispersion forces. The perfect cell's atoms hardly moved. The valence-band top is the perfect cell's highest level, moved by r²SCAN's step from its k-point to the true top, and the gap of 0.5 eV is DD-RSH-CAM's by our DFT code. DD-RSH-CAM's share of exact exchange falls from 100% at short range to 7% at long range, which is the inverse of the crystal's electronic permittivity, and is half way between at 0.4 Å.", "With r²SCAN+rVV10, VASP also relaxed the states that are stable or nearly so in a larger supercell, of 128 atoms whose images lie 17.2 Å apart, and corrected them likewise. That changed their energies by −0.04 eV at +2. DD-RSH-CAM wasn't run in that cell, and its energies at those charges are given the same changes.", "As the Fermi level rises through the gap, the defect's charge goes from +2 to +1, then 0. (+2/+1) is shallow: no deeper state of its electron was found, and a hydrogen-like model with a calculated band mass of 0.046 free-electron masses binds it by roughly 0.011 eV. (+1/0) is shallow: no deeper state of its electron was found, and a hydrogen-like model with a calculated band mass of 0.046 free-electron masses binds it by under 0.01 eV. No negative state was found to be stable in the gap.", "Counting from the valence-band top, the study from r²SCAN+rVV10's energies, in HSE06's gap of 0.4 eV, has (+2/+1) shallow, about 0.011 eV from the conduction-band bottom by a hydrogen-like model; (+1/0) shallow, under 0.01 eV from the conduction-band bottom by a hydrogen-like model.", "At a charge of +2, it has 4 In at 3.01 to 3.08 Å, where As had 4 In at 2.63 Å.", "The defect's own relaxation in DD-RSH-CAM gained 0.01 eV at +2, 0.00 eV at +1 and 0.01 eV at 0.", "No run was made at a negative charge, since the search stops where PBEsol shows no level of the defect's own for more electrons, so such a state isn't ruled out.", "With so narrow a gap in r²SCAN the bands are far from parabolic, so the band mass is rough, and so is a shallow level's depth. Only the nearest neighbours are listed, so longer bonds may be left out.", "The functionals r²SCAN+rVV10, HSE06 and DD-RSH-CAM agree that this defect can turn positive (a donor level), and that it is stable at a charge of +2, +1 and 0. A level counts here however deep it is, and needn't dope the crystal. Further charges may be stable in each. Of the levels that can be compared, (+2/+1) differs most: r²SCAN+rVV10, HSE06 and DD-RSH-CAM make it shallow by the same hydrogen-like model, and differ by 3% of the gap. These results aren't independent: each hybrid starts from r²SCAN+rVV10's structures and spins and tries no other charge, and r²SCAN+rVV10 takes HSE06's band edges.", "The remaining notes are on the crystal's structure and ground state.", "In r²SCAN+rVV10, a gap as narrow as this crystal's is often half the real one, or less."]}, "run_times": {"this_property": ["Our DFT code, r²SCAN DFPT permittivity and Born charges with their ground state (2 atoms, 9×9×9 k-mesh, 14×14×14 k-mesh for the density and further k-points of its own for the field's response): 18 s on 4 vCPUs (Intel Xeon).", "Our DFT code, RPA@r²SCAN dielectric matrix at one q-point with its ground state (2 atoms, 2×2×2 k-mesh, 505 empty bands, 150 eV screening cutoff): 3 s on 4 vCPUs (Intel Xeon).", "Our DFT code, DD-RSH-CAM single point (2 atoms, 7×7×7 k-mesh): 9 s on 16 vCPUs (Intel Xeon).", "Our DFT code, DD-RSH-CAM's screened stand-in single point with band energies, 2 runs (2 atoms, 7×7×7 k-mesh): 13 s (bands at 1 k-point) and 17 s (bands at 2 k-points) on 16 vCPUs (Intel Xeon).", "Our DFT code, r²SCAN single point, 2 runs (2 atoms): 2 s (6×6×6 k-mesh) and 6 s (9×9×9 k-mesh) on 4 vCPUs (AMD EPYC 9R45).", "Our DFT code, r²SCAN single point with band energies, 4 runs (2 atoms, 7×7×7 k-mesh): from 3 s (bands at 2 k-points) to 5 s (bands at 4 k-points) on 4 vCPUs, summing to 16 s.", "Our DFT code, HSE06 single point with band energies, 2 runs (2 atoms, 7×7×7 k-mesh): 5 s (bands at 1 k-point) and 17 s (bands at 2 k-points) on 16 vCPUs (AMD EPYC).", "Our DFT code, r²SCAN DFPT permittivity and Born charges with their ground state (2 atoms, 5×5×5 k-mesh): 16 s on 4 vCPUs (Intel Xeon Platinum 8488C).", "Our DFT code, r²SCAN DFPT Γ-point phonons with their ground state (2 atoms, 5×5×5 k-mesh): 31 s on 4 vCPUs (Intel Xeon Platinum 8259CL).", "pydefect, finite-size charge corrections, 12 runs: 1 to 3 s each on 4 vCPUs (AMD EPYC), summing to 27 s.", "Its runs, timed or not, include those on the perfect crystal, and the semilocal search for the defect's structures."]}}